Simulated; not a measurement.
{"formula": "In", "space_group": "Fddd", "property": "relaxed structure and formation energy", "method": {"name": "r²SCAN", "program": "dft", "known_error": "On elements in our tests, it missed measured volumes by 1.5% on average. Its competing phases and elements may have used any of our builds. Put on one zero, their energies agreed within 0.13 meV per atom in nine of ten, but about one magnetic run in fifty ended in another state."}, "notes": ["A learned potential took the relaxation's first steps, and DFT finished it. No distortion of lower symmetry was looked for, except any that an order of spins or orbitals brings, so the crystal may be unstable against one.", "The hull is built from a list of measured and predicted phases of these elements, in the same method. Most of those were relaxed by a learned potential and then loosely by DFT, which in a few left the potential's cell as it was.", "The states at the Fermi level are averaged over about 0.1 eV."], "structure": {"origin_choice": 2, "cell": {"a": 3.219, "b": 5.804, "c": 11.287}, "sites": [["In", "8a", 0.125, 0.125, 0.125]], "relaxed_in": "r²SCAN", "before_relaxation": {"source": "a calculated one from the Alexandria database", "space_group": "Fddd", "origin_choice": 2, "cell": {"a": 3.3, "b": 5.911, "c": 11.114}, "sites": [["In", "8a", 0.125, 0.125, 0.125]]}}, "values": {"formation_energy_eV_per_atom": 0.0, "cohesive_energy_eV_per_atom": 2.4, "band_gap_eV": 0.0, "states_at_fermi_level_per_eV_per_atom": 0.41, "unenhanced_sommerfeld_coefficient_mJ_per_K2_per_mol_of_atoms": 0.96, "density_g_per_cm3": 7.23, "volume_Å3_per_atom": 26.36, "magnetic_order": "none", "dimensions_of_bonding": 3, "is_polar": false, "nearest_neighbours_Å": {"In–In": 3.22}, "neighbours": {"In": "10 In (2 at 3.22, 4 at 3.27 and 4 at 3.32 Å)"}}, "measured": ["Measured on In (I4/mmm): Sommerfeld coefficient 1.66 mJ/(K²·mol of atoms).", "Measured on In (I4/mmm): Sommerfeld coefficient 1.672 mJ/(K²·mol of atoms).", "Measured on In (I4/mmm): band gap 0 eV (a metal, no gap).", "Measured on In (phase not stated): band gap 0 eV (a metal, no gap).", "Measured on In (tetragonal, I4/mmm): cohesive energy 2.52 eV per atom.", "Measured on In (I4/mmm): cohesive energy 2.52 eV per atom (0 K).", "Measured on In (body-centered tetragonal, I4/mmm): cohesive energy 2.6 eV per atom (0 K).", "Measured on In (face-centred tetragonal, I4/mmm): density 7.3 g/cm³ (293.2 K).", "Measured on In (face-centred tetragonal, I4/mmm): density 7.29 g/cm³ (293 K, X-ray diffraction).", "Measured on In (I4/mmm): density 7.27 g/cm³.", "Measured on In (I4/mmm): volume 26.14 Å³/atom (diffraction).", "Measured on In (I4/mmm): volume 25.49 Å³/atom (diffraction)."], "notes_on_the_results": {"notes": ["The formation energy is relative to tetragonal In.", "Another structure of this formula, a measured one (COD 2100456) in space group I4/mmm, lies 1 meV per atom below the crystal, which counts as a tie, and has nearly the same volume.", "No moments survive from a start with parallel spins."]}, "run_times": {"relaxation_and_ground_state": ["The learned potential PET-MAD, first guess at the structure, which DFT may not use (2 atoms): 14 s on 4 vCPUs (AMD EPYC).", "r²SCAN single point (2 atoms, 192 k-points, spin-polarised): 7 s on 4 vCPUs (AMD EPYC).", "r²SCAN relaxation, 2 runs (2 atoms, 8 steps): 21 s (2,048 k-points) and 24 s (1,620 k-points) on 4 vCPUs (AMD EPYC).", "r²SCAN relaxation (2 atoms, 4,000 k-points, 10 steps): 16 s on 16 vCPUs (AMD EPYC).", "r²SCAN single point with band energies (2 atoms, 1,029 k-points, bands at 615 k-points): 10 s on 4 vCPUs (AMD EPYC).", "Together these used 9.3 vCPU-minutes."]}}